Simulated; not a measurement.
{"formula": "LaFe2B2", "space_group": "I4/mmm", "property": "orbital make-up of the electronic states", "method": {"name": "r²SCAN, with Löwdin's projections of the states", "program": "our DFT code", "known_error": "In our tests on 61 crystals, our DFT code and VASP agreed within 0.05 eV on a centre and 1 point on a share nine times in ten, but another choice of orbitals often changes a share by 10 to 60% of itself, and typically moves a centre by 0.1 eV, or by 0.3 for an early metal's d and 0.7 for a metal's p."}, "notes": ["Our DFT code projects the states on free atoms' orbitals, made orthogonal by Löwdin's method, and our own script averages over energy, so counts and shares are approximate.", "A shell's centre is the mean energy of the middle 80% of its filled states, over all its element's atoms, and its marks are the means around their 10% and 90% points. Its count includes its share of the bonds, so a formally empty shell has one too.", "Energies are from the Fermi level, and states are counted down to −12 eV, or −17 for La 5d and B 2p. A shell may have gaps between its marks, so its centre is a mean and needn't be a level. Weight in a distant band can pull a mark far out, and the centre too.", "Densities of states are of both spins, and are converged to about 5%, except beside narrow peaks and in dips. Those at the Fermi level are averaged over about 0.1 eV, so beside a steep edge they take in its tail.", "The rest of the states lies in shells that aren't named, such as most elements' outer s, or in no orbital, as between the atoms. Most metals' empty p shells aren't projected on, so their neighbours' counts and shares take in part of that weight.", "The d shell of La is wide enough to take in part of the neighbours' states, so its weight in the filled states and at the Fermi level can be too high.", "The f shell of La is empty in the free atom, so its count is mixed in from other states, and its weight in the filled states and at the Fermi level depends much on the projection.", "The remaining notes are on the crystal's structure and ground state.", "r²SCAN puts the magnetic metals Cr, Fe and Co too low in energy beside many of their compounds, so one that has been made can seem unstable, most of all where that element is among its competing phases.", "r²SCAN can give a metal moments that are too large, or that the real one lacks, and can choose the wrong order."], "caution": "The crystal's structure or ground state is in some doubt; see the notes after the results.", "values": {"filled_shells": {"La 5d": {"electrons_per_atom": 2.0, "centre_eV": -2.85, "lower_mark_eV": -7.6, "upper_mark_eV": -0.3}, "La 4f": {"electrons_per_atom": 0.2, "centre_eV": -1.92, "lower_mark_eV": -5.3, "upper_mark_eV": -0.2}, "Fe 3d": {"electrons_per_atom": 6.8, "centre_eV": -2.54, "lower_mark_eV": -4.9, "upper_mark_eV": -0.8}, "B 2p": {"electrons_per_atom": 2.6, "centre_eV": -3.04, "lower_mark_eV": -5.4, "upper_mark_eV": -1.3}}, "states_at_the_fermi_level_per_eV_per_atom": 0.45, "mean_states_per_eV_per_atom_in_ranges_from_the_fermi_level": {"−1.5 to 0 eV": 0.61, "−0.3 to 0 eV": 0.64, "0 to 0.3 eV": 0.52, "0 to 1.5 eV": 0.73}, "shares_at_the_fermi_level_percent": {"Fe 3d": 68, "La 5d": 20, "B 2p": 6, "La 4f": 2, "the rest": 4}, "states_at_the_fermi_level_per_eV_per_atom_of_its_element": {"La 5d": 0.45, "La 4f": 0.047, "Fe 3d": 0.77, "B 2p": 0.07}}, "structure": {"cell": {"a": 3.583, "c": 10.656}, "sites": [["La", "2a", 0, 0, 0], ["Fe", "4d", 0, 0.5, 0.25], ["B", "4e", 0, 0, 0.3364]], "relaxed_in": "r²SCAN", "starting_structure": "a calculated one from the Alexandria database"}, "ground_state": {"method": "r²SCAN", "program": "our DFT code", "energy_above_hull_meV_per_atom": 70, "magnetic_order": "antiferromagnetic"}, "notes_on_the_results": {"notes": ["Within 1.5 eV of the Fermi level the density of states, per eV and atom and averaged over about 0.1 eV, is highest (1.03) at −1.40 eV. Within 1.5 eV of the Fermi level it is lowest (0.39) at −0.55 eV.", "The remaining notes are on the crystal's structure and ground state.", "Learned potentials relaxed some other structures of this formula and put them higher, and DFT didn't calculate them, so one may still be lower."]}, "run_times": {"this_property": ["Our DFT code, r²SCAN single point with density of states (10 atoms, 400 k-points, 2,268-point k-mesh for the density of states, spin-polarised): 32 s on 16 vCPUs (AMD EPYC)."]}}